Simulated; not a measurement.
{"formula": "K2CuSbCl6", "space_group": "P1", "property": "Bader charges", "method": {"name": "r²SCAN+rVV10, with Bader's analysis of the density", "program": "our DFT code", "known_error": "In our tests on over 100 crystals, our DFT code's and VASP's mean charges of an element differed by 0.01 e in the median, and by about 0.3 e at most, in perchlorates, where our DFT code's match a calculation with all the electrons."}, "notes": ["Sites are numbered by element in the order of the structure's list, and are given only where an element's atoms differ by 0.05 e or more.", "A Bader charge is not an oxidation state: in a salt it's usually smaller, and in an alloy it also counts how the atoms share the space.", "Our own script averages the atoms' charges, and gives any maximum of the density on a bond between two like atoms of a non-metal or metalloid to those atoms.", "The values leave out spin–orbit coupling.", "The remaining notes are on the crystal's structure and ground state.", "r²SCAN binds monovalent Cu in halides too weakly against divalent Cu and the metal, by 0.3 to 0.5 eV for each Cu atom in our tests against measurement. So it makes the real CuCl, CuBr and CuI unstable, and halides with less Cu too stable.", "r²SCAN+rVV10 puts Cu's and Ag's filled d levels too high, so such a compound's gap is typically 1 to 2 eV too narrow, and can close.", "With spin–orbit coupling a gap in r²SCAN+rVV10 is usually too narrow, so it needn't be nearer the real one than the gap without."], "structure": {"cell": {"a": 6.57, "b": 7.446, "c": 7.366, "alpha": 120.31, "beta": 100.22, "gamma": 105.48}, "sites": [["K", "1a", 0, 0, 0], ["K", "1a", 0.3607, 0.8225, 0.4607], ["Cu", "1a", 0.771, 0.5773, 0.2369], ["Sb", "1a", 0.1763, 0.4071, 0.7127], ["Cl", "1a", 0.4073, 0.2629, 0.4821], ["Cl", "1a", 0.3941, 0.3792, 0.0359], ["Cl", "1a", 0.4488, 0.8164, 0.9053], ["Cl", "1a", 0.8754, 0.9438, 0.5415], ["Cl", "1a", 0.9397, 0.4133, 0.3776], ["Cl", "1a", 0.9535, 0.5895, 1.0029]], "relaxed_in": "r²SCAN+rVV10", "starting_structure": "a calculated one from the Alexandria database"}, "values": {"mean_charges_e": {"K": 0.87, "Cu": 0.67, "Sb": 1.65, "Cl": -0.68}, "charges_of_unlike_sites_e": {"Cl1": -0.64, "Cl2": -0.66, "Cl3": -0.65, "Cl4": -0.72, "Cl5": -0.68, "Cl6": -0.71}, "mean_basin_volumes_Å3": {"K": 21.8, "Cu": 14.4, "Sb": 19.5, "Cl": 33.0}}, "ground_state": {"method": "r²SCAN+rVV10", "program": "our DFT code", "energy_above_hull_meV_per_atom": 38, "magnetic_order": "none"}, "run_times": {"this_property": ["Our DFT code, r²SCAN+rVV10 single point with Bader charges (10 atoms, 150 k-points): 23 s on 16 vCPUs (Intel Xeon)."]}}